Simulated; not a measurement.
{"formula": "Ba4RhAuZn2", "space_group": "P-6m2", "property": "surface energy and work function", "of": {"face": "(0 0 0 1)", "terminations": ["Ba, with RhZn at 2.05 Å beneath it as cut", "Ba, with AuZn at 2.15 Å beneath it as cut"]}, "method": {"name": "r²SCAN+rVV10 on a slab", "program": "dft", "known_error": "In our r²SCAN tests, work functions were 0.2 eV too low on average and up to 0.7 (37 faces of 16 crystals), and five elements' mean surface energies within 21% of measurement; compounds' are untested."}, "notes": ["The surface stress is rough: in our test on one face of a metal, it went from 0.8 to 1.9 N/m with the mesh and the thickness.", "Layers, chains or molecules can stay where they began, with forces under the limit, so the outer atoms' moves are unsure.", "The cut breaks no bond between nearest neighbours.", "The slab's two sides differ, so its energy and stress are their means, and any pair of numbers is in the order of the terminations.", "The slab is bare and stoichiometric. A learned potential (PET-OMat) chose its cut, and r²SCAN+rVV10 relaxed it from the crystal's own positions, with its middle held. A reconstruction may have been missed, and no other thickness was tried.", "The values leave out spin–orbit coupling."], "structure": {"cell": {"a": 4.529, "c": 16.898}, "sites": [["Ba", "2g", 0, 0, 0.3726], ["Ba", "2h", "1/3", "2/3", 0.1212], ["Rh", "1e", "2/3", "1/3", 0], ["Au", "1f", "2/3", "1/3", 0.5], ["Zn", "1a", 0, 0, 0], ["Zn", "1d", "1/3", "2/3", 0.5]], "relaxed_in": "r²SCAN+rVV10", "starting_structure": "a calculated one from the Open Quantum Materials Database", "slab": {"atoms": 8, "thickness_A": 16.9, "surface_cell": {"a": 4.53, "b": 4.53, "gamma": 120.0}}}, "values": {"mean_surface_energy_J_per_m2": 0.27, "cleavage_energy_meV_per_A2": 34.1, "work_function_eV": [2.49, 2.51], "mean_tensile_surface_stress_averaged_over_directions_N_per_m": -0.2, "outer_atoms_move_out_from_slab_middle_A": [{"Ba": -0.03}, {"Ba": -0.02}]}, "ground_state": {"method": "r²SCAN+rVV10", "program": "dft", "energy_above_hull_meV_per_atom": 18, "magnetic_order": "none"}, "run_times": {"this_property": ["The learned potential PET-OMat, first guess at the structure, which DFT may not use (8 atoms): 17 s on 4 vCPUs (AMD EPYC).", "The learned potential PET-OMat, screening and relaxations of candidate slabs (at most 112 atoms, 14 faces): 3.2 min on 16 vCPUs (AMD EPYC).", "r²SCAN+rVV10 relaxation in a fixed cell (8 atoms, 64 k-points, cell with vacuum, 4 steps): 13 s on 16 vCPUs (Intel Xeon).", "r²SCAN+rVV10 single point, 2 runs (8 atoms): 42 s (144 k-points, cell with vacuum) and 54 s (576 k-points) on 4 vCPUs (Intel Xeon).", "Together these used 63 vCPU-minutes."]}}